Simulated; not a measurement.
{"material": "amorphous BeO on monolayer MoS₂", "family": "amorphous insulators on monolayer channels", "design": {"channel": "MoS2", "host": "Be", "guest": null, "share": 0.3, "nitrogen": 0}, "what": "band alignment of amorphous BeO and monolayer MoS₂, as the mean of 16 stacks", "method": "A stack is periodic, with one perfect trigonal prismatic sheet of 12 formula units between the two faces of a film of the insulator. The film was melted and quenched alone by the learned potential PET-MAD, with every mass set to 25 u, and four hydrogens on each face, which extra anions balance (two H₂O in an oxide). Restraints kept it within 21 Å, the anions apart, and each hydrogen on an anion near its face. That potential, with D3's dispersion, laid the sheet on the film and set the stack's height. Then r²SCAN+rVV10 relaxed its atoms for up to about eight steps at Γ, and r²SCAN at one other k-point lined up the sheet and the film's middle by the potentials at their atoms. The insulator's edges are medians over 6 cells of the glass alone, which PET-MAD quenched and r²SCAN relaxed. They are from PBE0 with 1/ε∞ of exact exchange, in one snapshot of PET-MAD's zero-point and 300 K vibrations. The sheet is cut from the 2H crystal, as r²SCAN+rVV10 relaxes that. Its edges are the free sheet's in HSE06, each moved as spin–orbit coupling moves r²SCAN's. The code is our DFT code, but for the crystal, the spin–orbit shifts and the glass's ε∞, which are VASP's. The optical permittivity is from r²SCAN in VASP.", "check_against_measurements": {"summary": "This method failed its check, against 20 barriers for holes by photoemission on MoS₂ and WS₂ of one or more layers. A change of insulator was 1.31 eV off (root mean square), where 0.5 was allowed and predicting no change gives 1.28. The values were 1.0 eV off, and the worst, one each of TiO₂ and ZnO, 2.5 eV. Three changes of channel on silica were 0.95 eV off, against 0.57. Six conduction edges by internal photoemission were from 0.4 eV too low to 1.4 eV too high. These figures are from before hydrogen was tethered to the anions in the melt. The channel's gap, which the barrier for electrons subtracts, is unchecked, as are the density, the permittivity and the bonds.", "properties": {}}, "caveats": ["The barriers rest on the dipoles of the film's faces, which the potential and the assumed amount of hydrogen set, and the standard errors leave that out. The potential feels no long-range field, and nothing keeps a film unpolarised. So a stack's barriers are for the film's middle, between faces whose own can differ by 2 eV. An insulator that is grown on a sheet may meet it quite differently, and its screening of the sheet's gap isn't included.", "A stack has a gap if r²SCAN gives it over 0.3 eV at its one k-point. The others are averaged in, and the mean is unsound if they are the majority.", "By our own rule, a cell is partly crystallised if its cations' strongest Bragg peak is over half a perfect crystal's. Glassy ones have 0.15 to 0.4 of it, and some lie between.", "The hybrid's gaps of these glasses can miss those of real films by about 2 eV either way. Silica's is 9.9 eV against a measured 8.9 (Afanas'ev and Stesmans, 2000).", "The quick quench leaves defects in some films, such as molecules of water, or silicon with under four anions."], "percent_of_stacks_with_a_gap": 100.0, "channel_gap_ev": 2.088, "values": {"electron_barrier_ev": 4.102, "hole_barrier_ev": 2.145, "insulator_gap_ev": 8.335, "density_g_cm3": 2.383, "optical_permittivity": 2.65}, "standard_errors_of_sampling": {"electron_barrier_ev": 0.116, "hole_barrier_ev": 0.101, "insulator_gap_ev": 0.094, "density_g_cm3": 0.022, "optical_permittivity": 0.014}, "standard_deviation_between_stacks_ev": 0.371, "with_the_glass_edges_from": {"r2scan": {"electron_barrier_ev": 3.269, "hole_barrier_ev": 0.138}, "hse06": {"electron_barrier_ev": 3.546, "hole_barrier_ev": 1.016}, "dielectric_dependent_pbe0_at_rest": {"electron_barrier_ev": 4.273, "hole_barrier_ev": 2.3}}, "partly_crystallised_but_counted_with_the_rest": {"stacks": "0 of 16", "cells_of_the_glass": "0 of 6"}, "estimate_for_four_sheets": {"how": "No such stack was calculated. Four free sheets' edges are placed by the potentials at their outermost sheet's atoms, in the monolayer's line-up. They are from a 6×6 k-mesh, which can widen the gap by about 0.1 eV.", "electron_barrier_ev": 4.11, "hole_barrier_ev": 2.685, "channel_gap_ev": 1.541}, "definitions": "The barrier for holes is the channel's valence edge less the insulator's, and that for electrons is the insulator's conduction edge less the channel's. By our own rule, the glass's valence edge passes over one filled level for every 20 anions, which in oxides usually puts it 0.2 to 0.7 eV under the highest, and with nitrogen can put it further. Its conduction edge passes over up to as many empty levels that are spread over fewer than ten atoms.", "run_times": ["r²SCAN and HSE06 on the channel in our DFT code, 2 runs (3 to 12 atoms): 8 to 30 s each on 16 vCPUs (AMD EPYC, Intel Xeon).", "melt, quench and vibrations of the glass with PET-MAD, 6 runs (152 atoms): 3,662 to 5,825 s each on 4 vCPUs (AMD EPYC).", "r²SCAN relaxation of the glass in our DFT code, 6 runs (152 atoms): 61 to 230 s each on 16 vCPUs (AMD EPYC, Intel Xeon).", "levels of the glass in our DFT code, once with HSE06 and twice with dielectric-dependent PBE0, 6 runs (152 atoms): 126 to 235 s each on 16 vCPUs (AMD EPYC, Intel Xeon).", "melt and quench of the film with PET-MAD, 16 runs (180 atoms): 1,250 to 4,261 s each on 4 vCPUs (AMD EPYC, Intel Xeon).", "relaxation of the sheet on the film with PET-MAD and D3, 16 runs (216 atoms): 590 to 1,308 s each on 4 vCPUs (AMD EPYC, Intel Xeon).", "r²SCAN+rVV10 relaxation of the stack in our DFT code, 16 runs (216 atoms): 37 to 129 s each on 16 vCPUs (AMD EPYC, Intel Xeon)."]}